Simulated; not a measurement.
{"step": "Ge• + NH₃ → Ge–NH₂ + H", "site": "a dangling bond on Ge, backed by three Si", "place": "0.5 Å into the Si₀.₇₅Ge₀.₂₅ from interface 2, relaxed Si₀.₇₅Ge₀.₂₅(001) under SiO₂", "stack": "SiO₂ on relaxed Si₀.₇₅Ge₀.₂₅(001)", "series": ["a molecule that passivates one dangling bond and frees an H atom (at H112, a dangling bond on Ge, backed by three Si) in a stack of SiO₂ on relaxed Si₀.₇₅Ge₀.₂₅(001), by the molecule", "the step X• + NH₃ → X–NH₂ + H (X is the site's own atom), at the dangling bonds in a stack of SiO₂ on relaxed Si₀.₇₅Ge₀.₂₅(001)"], "model": "The clean cell has 212 atoms and is 11.0 × 11.0 Å in the plane. It repeats 18 Å of Si₀.₇₅Ge₀.₂₅ and 12 Å of amorphous SiO₂, with no vacuum. In the plane the Si₀.₇₅Ge₀.₂₅ has r²SCAN's lattice constant (a = 5.495 Å). The alloy is ordered, but its atoms that bond to the film's anions are all Si, and those that bear H are Ge. Its band edges are those of a 16-atom cell of another order, which in r²SCAN lay within 0.06 eV (about 10% of the gap) of the mean of six random 64-atom ones. The film is one small, fully bonded network of about 2.3 g/cm³, which stands in for the glass. The channel's atoms with one, two and three bonds to O number 5, 2 and 1 at interface 1, and 4, 3 and 2 at interface 2. The cell has the bonds of a model of SiO₂ on relaxed Si₀.₅Ge₀.₅(001). That is one of 48 networks that were annealed by switching bonds under a model of springs, with four H atoms on chosen sorts of site. The learned potential PET-MAD relaxed the lowest, and r²SCAN chose among eight for a low energy, a clean gap, a small field in the channel and a usual density. The cell was aged until 47 anneals and pushes with PET-MAD proposed nothing that r²SCAN put 0.01 eV lower. r²SCAN then relaxed its atoms and its period. A real interface has many local structures, and this is only one. The alloy's order has two planes of pure Si and two of half Ge in turn, which a trend with depth will follow.", "method": "Plane-wave PAW DFT in our DFT code, with waves that fade out about a cutoff of 510 eV and end at 561, the one k-point (¼, ¼, ¼) and 0.01 eV of Gaussian smearing. A model of springs sketched routes for this step, with its possible partners and the sides from which they meet. A learned potential followed those, and proposed 4 routes. The meta-GGA r²SCAN took a single point at each one's top, and relaxed the ends of each, with all atoms free in a fixed lattice. It ran a climbing-image nudged elastic band of five inner images on 2 of them, and the one with about the lowest top is given, with a preference for the named bonds and for low ends. The screened hybrid HSE06 then relaxed that route's ends and band again. The values in the double range-separated hybrid HISS and the long-range corrected hybrid LC-ωPBE are single points on HSE06's structures. The values in r²SCAN+rVV10 and the GGA RPBE are single points on r²SCAN's structures. The periodic images of each stage's fitted dipole are removed by this study's own model of layered dielectrics. Every functional's start, top and end were solved with a search for lower electronic states. This is one step at one site of one model, and another mechanism can be lower. The energies have no vibrations, tunnelling or temperature.", "known_errors": "Against 10 measured activation energies of H₂'s reaction with dangling bonds and of the H's loss, with zero-point terms, HSE06 was 0.35 eV off on average (16% of their size). That missed our marks, but beat predicting no change between like cases. The others' mean misses were: HISS 0.36 eV (17%), r²SCAN 0.39 eV (18%). At the Si and Ge of a channel, its barriers counted from H₂ in the gas were on average 0.33 eV too low (21%), and its energies to free an H atom 0.48 eV too high (18%). Some of the measured barriers count from H₂ dissolved in the oxide, which could move that first error by 0.1 eV (6%) either way. Those are all in Si, SiGe, SiC or SiO₂, and no other material's, passivant's or step's energy was checked. In 162 cases drawn at random, a wider search from another seed found a top over 0.1 eV lower in r²SCAN for 11, by up to 1.05 eV (65% of its barrier). In 124 cases, VASP's r²SCAN barrier on the same structures differed by 0.01 eV on average (0.9%). A site alone was relaxed once from the clean stack's structure, with no search for lower forms. ", "notes": ["In HSE06 and r²SCAN the step between the relaxed ends differs from its name, as Ge5–N213 is bonded at both ends.", "In HSE06 and r²SCAN the H that is given off ends bonded to Si14, and not as a free atom.", "In HSE06 the program warned that an end may lie above its minimum, which would make the barrier from it too low.", "In r²SCAN another route's end, with the products placed otherwise, lies 0.16 eV under this one's, so the barrier from there is that much higher.", "In HSE06, HISS, LC-ωPBE, r²SCAN, r²SCAN+rVV10 and RPBE the start has an electron in the stack's own bands, or on atoms further from the site. Its energy then may depend on this thin cell, so no barrier or reaction energy uses it."], "conventions": "The reaction energy is the end's less the start's. Each is this route's own local minimum, with the reactants or the products side by side, and their lowest form can lie well under it. Atoms keep their numbers in the clean stack, but for added ones and the site's own H, which follow those, and z runs across the layers. Each near atom is given in one periodic image, so a bond may cross the cell's edge. An IAO charge is an atom's charge in our DFT code's intrinsic atomic orbitals.", "bonds_in_HSE06": {"broken": ["N213–H216"], "formed": ["Si14–H216"]}, "reverse_barrier_eV": {"HSE06": 0.4, "HISS": 0.47, "LC-ωPBE": 0.55, "r²SCAN": 0.4, "r²SCAN+rVV10": 0.4, "RPBE": 0.36}, "eV over the neutral dangling bond alone and NH₃ in the gas": {"top": {"HSE06": 1.82, "HISS": 1.92, "LC-ωPBE": 2.02, "r²SCAN": 1.59, "r²SCAN+rVV10": 1.35, "RPBE": 2.15}, "end": {"HSE06": 1.43, "HISS": 1.45, "LC-ωPBE": 1.47, "r²SCAN": 1.19, "r²SCAN+rVV10": 0.95, "RPBE": 1.8}}, "paths": {"HSE06": {"distance_along_it_angstrom": [0.0, 0.95, 1.82, 2.6, 3.6, 4.6, 4.75], "uncorrected_energy_eV": [0.0, 0.1, 0.51, 2.13, 1.91, 1.74, 1.74], "lengths_angstrom": {"Ge5–N213": [2.03, 2.02, 2.01, 1.88, 1.83, 1.82, 1.82], "Si14–H216": [3.4, 3.06, 2.45, 1.69, 1.56, 1.55, 1.55], "N213–H216": [1.02, 1.02, 1.02, 1.69, 2.32, 2.59, 2.6]}}, "r²SCAN": {"distance_along_it_angstrom": [0.0, 0.48, 1.35, 2.54, 3.65, 4.51, 4.54], "uncorrected_energy_eV": [0.0, 0.02, 0.2, 2.03, 1.74, 1.62, 1.62], "lengths_angstrom": {"Ge5–N213": [2.04, 2.04, 2.04, 1.89, 1.83, 1.83, 1.83], "Si14–H216": [3.42, 3.25, 2.9, 1.69, 1.56, 1.55, 1.55], "N213–H216": [1.02, 1.02, 1.02, 1.71, 2.37, 2.62, 2.61]}}}, "hydrogen's_vibrations_in_r²SCAN": {"moving_atoms_with_all_others_held": ["H216"], "harmonic_modes_per_cm": {"start": [1059, 1217, 3316], "top": ["408i", 705, 1056], "end": [453, 730, 1708]}, "zero_point_energy_to_add_eV": {"barrier": {"H": -0.237, "D": -0.168}, "reverse_barrier": {"H": -0.07, "D": -0.05}, "reaction_energy": {"H": -0.167, "D": -0.118}}}, "rates": {"about": "Estimates as (kT/h) exp(−barrier/kT), with any zero-point term above, and with no entropy or tunnelling. They are for atoms that already lie as at that end, so the supply of a reactant isn't in them. A barrier under 0.15 eV has none, nor has a path with no top between its ends, or an end that is held or that lies over a dip. The isotope ratio is from the harmonic partition functions of the modes above. An error of 0.1 eV is a factor of 18 at 125 °C, and of 6 at 400 °C.", "reverse at 125 °C": {"log10_per_second": {"HSE06": 8.7, "HISS": 7.9, "LC-ωPBE": 6.8, "r²SCAN": 8.7, "r²SCAN+rVV10": 8.7, "RPBE": 9.2}, "spread_in_decades": 2.4, "rate_over_that_with_D_for_every_moving_H": 2.0}, "reverse at 400 °C": {"log10_per_second": {"HSE06": 10.7, "HISS": 10.2, "LC-ωPBE": 9.6, "r²SCAN": 10.7, "r²SCAN+rVV10": 10.7, "RPBE": 11.0}, "spread_in_decades": 1.4, "rate_over_that_with_D_for_every_moving_H": 1.7}}, "electrons_in_HSE06": {"gap of Si₀.₇₅Ge₀.₂₅, eV": 1.01, "start": {"iao_charges": {"N213": -0.68, "H214": 0.34, "H215": 0.35, "H216": 0.34, "Ge5": 0.12}, "hirshfeld_spins": {"Si2": 0.04, "Si13": 0.04, "Ge5": 0.03, "Si14": 0.03}}, "top": {"iao_charges": {"N213": -0.82, "H214": 0.31, "H215": 0.32, "H216": 0.08, "Ge5": 0.16}, "hirshfeld_spins": {"Ge5": 0.14, "Si8": 0.14, "H216": 0.1, "Si14": 0.09}, "localised orbitals over the valence edge of Si₀.₇₅Ge₀.₂₅": [{"eV": 0.44, "spin": "up", "filling": 1.0, "largest_shares": {"Ge5": 0.13, "Si8": 0.12, "H216": 0.12, "Si14": 0.08}}]}, "end": {"iao_charges": {"N213": -0.85, "H214": 0.3, "H215": 0.32, "H216": -0.1, "Ge5": 0.27}, "hirshfeld_spins": {"Ge5": 0.24, "Si23": 0.11, "Si14": 0.1, "H216": 0.1}, "localised orbitals over the valence edge of Si₀.₇₅Ge₀.₂₅": [{"eV": 0.08, "spin": "up", "filling": 1.0, "largest_shares": {"Ge5": 0.2, "H216": 0.11, "Si23": 0.11, "Si14": 0.08}}, {"eV": 1.02, "spin": "down", "filling": 0.0, "largest_shares": {"Ge5": 0.18, "H216": 0.1, "Si23": 0.09, "Si14": 0.07}}]}}, "ends_in_HSE06": {"start": [{"atom": "N213", "bonds_angstrom": {"H215": 1.015, "H216": 1.02, "H214": 1.022, "Ge5": 2.027}, "bond_angles_degrees": [107.3, 107.6, 109.4, 109.5, 110.0, 113.0]}, {"atom": "H214", "bonds_angstrom": {"N213": 1.022}}, {"atom": "H215", "bonds_angstrom": {"N213": 1.015}}, {"atom": "H216", "bonds_angstrom": {"N213": 1.02}}, {"atom": "Ge5", "bonds_angstrom": {"N213": 2.027, "Si14": 2.411, "Si4": 2.429, "Si13": 2.43}, "bond_angles_degrees": [95.9, 101.5, 105.5, 115.4, 116.4, 121.9]}], "end": [{"atom": "N213", "bonds_angstrom": {"H214": 1.006, "H215": 1.008, "Ge5": 1.816}, "bond_angles_degrees": [111.9, 115.8, 118.1]}, {"atom": "H214", "bonds_angstrom": {"N213": 1.006}}, {"atom": "H215", "bonds_angstrom": {"N213": 1.008}}, {"atom": "H216", "bonds_angstrom": {"Si14": 1.551}}, {"atom": "Ge5", "bonds_angstrom": {"N213": 1.816, "Si4": 2.384, "Si13": 2.444}, "bond_angles_degrees": [99.4, 117.4, 128.2]}]}, "near_atoms_in_HSE06_angstrom": {"start": {"H216": [-0.51, -0.11, -1.7], "Si14": [-0.3, -0.43, 1.68], "N213": [-0.98, 0.77, -1.48], "Si8": [1.34, -1.4, 0.38], "H214": [-0.29, 1.51, -1.35], "Ge5": [-2.01, 0.5, 0.25], "O207": [0.61, -1.85, -1.04], "O144": [2.35, -0.2, -0.13], "H215": [-1.58, 1.03, -2.26], "Si22": [1.0, 0.98, 3.06], "O157": [-0.09, 3.24, -0.72], "Si1": [3.4, 0.95, 0.39], "Si9": [2.29, 2.39, 1.74], "Si136": [1.43, -2.67, -2.17], "Si4": [-3.62, -1.07, -0.66], "Si6": [0.95, 3.79, 0.48], "Si13": [-2.95, 2.36, 1.49], "O111": [-3.3, -2.52, -0.03], "O175": [2.06, 2.38, -2.78], "O170": [0.75, -2.34, -3.6], "O191": [-3.55, -1.14, -2.31], "Si126": [-0.7, 4.23, -1.88], "O161": [-1.94, 3.47, -2.58], "O110": [-5.08, -0.67, -0.08], "Si18": [-4.38, 1.01, 2.8], "O148": [0.42, 4.42, -3.02], "Si138": [-3.51, 3.87, -2.73], "O202": [-4.04, 2.84, -3.86]}, "top, those over 0.1 Å from the start": {"H216": [0.0, 0.0, 0.0], "Si14": [-0.34, -0.33, 1.62], "N213": [-0.9, 0.69, -1.26], "H214": [-0.47, 1.59, -1.42], "Ge5": [-2.13, 0.6, 0.15], "O207": [0.64, -2.03, -0.92], "O144": [2.41, -0.28, -0.1], "H215": [-1.2, 0.26, -2.12], "O161": [-1.93, 3.56, -2.63]}, "end, those over 0.1 Å from the start": {"H216": [-0.04, 1.1, 0.8], "Si14": [-0.21, -0.22, 1.59], "N213": [-1.16, 0.69, -1.51], "H214": [-0.49, 1.43, -1.57], "Ge5": [-2.14, 0.54, 0.01], "O207": [0.64, -1.96, -0.98], "O144": [2.43, -0.25, -0.16], "H215": [-1.67, 0.58, -2.38], "Si22": [1.11, 0.95, 3.15], "Si4": [-3.73, -1.09, -0.7], "O191": [-3.71, -1.19, -2.34], "O161": [-1.93, 3.56, -2.65], "O110": [-5.18, -0.75, -0.05]}}, "other_routes_in_r²SCAN": ["Its top lies 0.39 eV over the given one's."], "run_times": ["r²SCAN relaxation in our DFT code (212 atoms): 55 s on 16 vCPUs (AMD EPYC).", "r²SCAN single point with a search for lower states in our DFT code, 2 runs (211 to 212 atoms): 92 to 141 s each on 16 vCPUs (AMD EPYC).", "sketches of the reaction's routes from a model of springs: 5 s on 2 vCPUs (AMD EPYC).", "searches for saddles and their ends with a learned potential, and not DFT (215 atoms): 143 s on one shared H100.", "r²SCAN single point in our DFT code, 4 runs (215 atoms): 67 to 235 s each on 16 vCPUs (AMD EPYC, Intel Xeon).", "r²SCAN relaxation of a reaction's end in our DFT code, 10 runs (211 to 215 atoms): 88 to 1,318 s each on 16 vCPUs (AMD EPYC, Intel Xeon, Intel Xeon 6975P-C, Intel Xeon Platinum 8124M).", "r²SCAN elastic band in our DFT code, 2 runs (215 atoms): 1,696 to 2,963 s each on 16 vCPUs (AMD EPYC).", "r²SCAN single point with a search for lower states in our DFT code, 3 runs (215 atoms): 14 to 17 s each on one H100.", "HSE06 relaxation in our DFT code (212 atoms): 258 s on 16 vCPUs (AMD EPYC).", "HSE06 single point with a search for lower states in our DFT code (212 atoms): 30 s on one H200.", "HSE06 relaxation of a reaction's end in our DFT code, 3 runs (211 to 215 atoms): 21 to 27 s each on one H100.", "HSE06 elastic band in our DFT code (215 atoms): 247 s on one H100.", "HSE06 single point with a search for lower states in our DFT code, 4 runs (211 to 215 atoms): 30 to 39 s each on one H100.", "HISS single point with a search for lower states in our DFT code, 4 runs (211 to 215 atoms): 45 to 58 s each on one H100.", "HISS single point with a search for lower states in our DFT code (212 atoms): 56 s on one H200.", "RPBE single point with a search for lower states in our DFT code, 3 runs (215 atoms): 12 to 20 s each on one H100.", "RPBE single point with a search for lower states in our DFT code, 2 runs (211 to 212 atoms): 79 to 306 s each on 16 vCPUs (AMD EPYC, Intel Xeon).", "r²SCAN+rVV10 single point with a search for lower states in our DFT code, 3 runs (215 atoms): 14 to 15 s each on one H100.", "r²SCAN+rVV10 single point with a search for lower states in our DFT code, 2 runs (211 to 212 atoms): 139 to 186 s each on 16 vCPUs (AMD EPYC, Intel Xeon).", "LC-ωPBE single point with a search for lower states in our DFT code, 5 runs (211 to 215 atoms): 63 to 143 s each on one H100.", "r²SCAN displacements of hydrogen in our DFT code, 3 runs (215 atoms): 416 to 443 s each on 16 vCPUs (Intel Xeon 6975P-C)."]}